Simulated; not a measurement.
{"formula": "Nb3TeCl7", "space_group": "P-3m1", "property": "Seebeck coefficient against doping and temperature", "of": {"carriers": "holes"}, "method": {"name": "Boltzmann equation at a constant relaxation time, on r²SCAN's bands with spin–orbit coupling and without rVV10", "program": "The DFT code and BoltzTraP2 26.3.1", "known_error": "In our tests on 18 doped crystals with gaps under 1 eV in r²SCAN, it missed 76 measured coefficients by 24 μV/K in the median, and nine in ten by under 100. Our checks add no k-points between the lines that a note describes, so a value can occasionally be off by several times what they show, above all where many bands cross near an edge, as in a supercell."}, "notes": ["Each mass is that of one parabolic band with as many holes and the same conductivity or Seebeck coefficient. Those are of the holes alone, and count the undoped crystal's own among them.", "The values without an axis are for grains of all orientations side by side.", "While one sign of carrier conducts, the coefficient depends on how the relaxation time changes with energy, and not on its length. The second set of values has scattering in proportion to the density of states, which in doped crystals missed measurements by more, nearly always falling short, and sometimes had the wrong sign.", "The highest power factor is sought among the dopings of 10¹⁷ to 10²¹ per cm³ that give the coefficient the carriers' own sign, and leave the Fermi level within 0.5 eV of the gap.", "Doping only moves the Fermi level in the static crystal's bands, which is crude at 10²¹ per cm³. Phonon drag and polarons are left out, and whether the crystal can be so doped or so heated isn't calculated."], "caution": "Some of these results are doubtful; see the notes after them.", "values": {"net_doping_per_cm3": [1e+18, 1e+19, 1e+20, 1e+21], "seebeck_coefficient_microvolt_per_K": {"300 K": [678, 479, 282, 91], "600 K": [576, 542, 346, 148], "900 K": [-142, 105, 360, 176]}, "seebeck_coefficient_with_scattering_by_density_of_states_microvolt_per_K": {"300 K": [635, 437, 239, 53], "600 K": [579, 512, 316, 119], "900 K": [-188, 64, 338, 155]}, "seebeck_coefficient_by_axis_microvolt_per_K": {"a": {"300 K": [684, 485, 288, 98], "600 K": [569, 545, 348, 150], "900 K": [-160, 88, 359, 174]}, "c": {"300 K": [659, 461, 262, 65], "600 K": [602, 531, 334, 139], "900 K": [-61, 179, 365, 180]}}, "conductivity_over_relaxation_time_1e18_per_ohm_m_s": {"300 K": [0.0053, 0.053, 0.51, 3.4], "600 K": [0.0029, 0.024, 0.24, 1.9], "900 K": [0.034, 0.035, 0.15, 1.3]}, "conductivity_over_relaxation_time_by_axis_1e18_per_ohm_m_s": {"a": {"300 K": [0.0061, 0.06, 0.58, 4.1], "600 K": [0.0035, 0.029, 0.28, 2.3], "900 K": [0.043, 0.043, 0.18, 1.5]}, "c": {"300 K": [0.0038, 0.038, 0.36, 2.1], "600 K": [0.0018, 0.015, 0.15, 1.1], "900 K": [0.018, 0.019, 0.091, 0.75]}}, "undoped_seebeck_coefficient_microvolt_per_K": {"600 K": -140, "900 K": -170}, "undoped_seebeck_coefficient_with_scattering_by_density_of_states_microvolt_per_K": {"600 K": -64, "900 K": -215}, "undoped_seebeck_coefficient_by_axis_microvolt_per_K": {"a": {"600 K": -166, "900 K": -187}, "c": {"600 K": null, "900 K": -90}}, "undoped_conductivity_over_relaxation_time_1e18_per_ohm_m_s": {"600 K": 0.0017, "900 K": 0.035}, "undoped_conductivity_over_relaxation_time_by_axis_1e18_per_ohm_m_s": {"a": {"600 K": 0.0021, "900 K": 0.043}, "c": {"600 K": 0.00092, "900 K": 0.018}}, "undoped_carriers_of_each_sign_per_cm3": {"600 K": 3e+17, "900 K": 8.5e+18}, "fermi_level_below_the_valence_band_top_eV": {"300 K": [-0.16, -0.1, -0.04, 0.04], "600 K": [-0.37, -0.26, -0.14, -0.01], "900 K": [-0.44, -0.4, -0.25, -0.06]}, "conductivity_mass_in_electron_masses": {"300 K": [5.3, 5.3, 5.5, 8.2], "600 K": [12, 12, 12, 15], "900 K": [19, 19, 19, 22]}, "seebeck_mass_in_electron_masses": {"300 K": [4.2, 4.2, 4.1, 3.2], "600 K": [3.4, 3.4, 3.4, 3.0], "900 K": [2.9, 2.9, 2.9, 2.6]}, "highest_power_factor_over_relaxation_time_1e10_W_per_m_K2_s": {"300 K": 5.0, "600 K": 4.6, "900 K": 4.0}, "doping_at_that_power_factor_per_cm3": {"300 K": 3e+20, "600 K": 6e+20, "900 K": 7e+20}, "seebeck_coefficient_at_that_power_factor_microvolt_per_K": {"300 K": 194, "600 K": 197, "900 K": 202}, "gap_of_these_bands_eV": 0.89}, "structure": {"cell": {"a": 6.892, "c": 12.646}, "sites": [["Nb", "6i", 0.473, 0.527, 0.2399], ["Te", "2d", "1/3", "2/3", 0.4087], ["Cl", "2d", "1/3", "2/3", 0.8684], ["Cl", "6i", 0.1655, 0.8345, 0.6592], ["Cl", "6i", 0.1677, 0.8323, 0.1154]], "relaxed_in": "r²SCAN+rVV10", "starting_structure": "a calculated one from the Materials Project"}, "ground_state": {"method": "r²SCAN+rVV10", "program": "dft", "energy_above_hull_meV_per_atom": 0, "magnetic_order": "none"}, "notes_on_the_results": {"notes": ["The undoped crystal's own electrons and holes change the coefficient by 10 μV/K or more up to 10¹⁸ per cm³ at 600 K and up to 10²⁰ at 900 K, and the second set's often at heavier doping and lower temperature too. Those values, of which some even have their sign reversed, hang on the gap, and on giving electrons and holes the same relaxation time. r²SCAN usually makes a gap too narrow. HSE06 gives these bands a gap of 1.57 eV.", "The holes are so heavy that they may hop rather than move in bands, which the calculation assumes.", "The bands have a gap of 0.89 eV, against a gap of 0.89 eV without spin–orbit coupling.", "The sums count the calculated bands' states within 1.2 eV of the band edges, with BoltzTraP2's limit on the Fermi function's argument (fd._FD_XMAX) set to 60. For the second set, our script finds the mean squared velocity at each energy in bins of 0.005 meV, on up to eight randomly shifted k-meshes.", "BoltzTraP2 interpolated the bands from 88 k-points that symmetry leaves distinct, and misses further points near the edges by about 1 meV. The crystal's lattice planes lie up to 12.6 Å apart, so each k-point near a band edge was put on a line of 12 across the zone, at right angles to those planes. As a check, the sums were repeated with lines of half as many, and with a Fourier series that is smoother from one line to the next, each time with other random shifts. That changes the given tables of Seebeck coefficients and conductivities by 5% or less, with a coefficient's size taken as at least 86 μV/K and at most 500. Any that it changes by over 5%, or doesn't give, is null, as is an axis's coefficient wherever its conductivity is. So is any mass or power factor that rests on one, or itself changes by over 10%, or whose best doping isn't settled.", "The undoped values hang on the gap, and the coefficient above all on the assumption that electrons and holes have the same relaxation time. At 300 K so few carriers cross the gap that they aren't given.", "The remaining notes are on the crystal's structure and ground state.", "At its size, the gap in r²SCAN+rVV10 is typically 20 to 40% too narrow, by our tests, and can be under half the real one."]}, "run_times": {"this_property": ["r²SCAN single point (22 atoms, 36 k-points): 12 s on 4 vCPUs (AMD EPYC).", "r²SCAN single point (22 atoms, 108 k-points): 11 s on 16 vCPUs (AMD EPYC).", "r²SCAN single point with band energies, 3 runs (22 atoms, 75 k-points): from 8 s (bands at 11 k-points) to 15 s (bands at 51 k-points) on 16 vCPUs (AMD EPYC), summing to 34 s.", "r²SCAN+SOC single point with band energies, 2 runs (22 atoms, 75 k-points): 28 s (bands at 34 k-points) and 36 s (bands at 17 k-points) on 16 vCPUs.", "r²SCAN+SOC single point with band energies (22 atoms, 75 k-points, bands at 63 k-points): 1.9 min on 16 vCPUs (Intel Xeon).", "BoltzTraP2, band interpolation and Boltzmann transport, 3 runs (22 atoms, 12 bands): from 8 s (88 irreducible k-points) to 10 s (46 irreducible k-points) on 4 vCPUs (AMD EPYC), summing to 27 s.", "Together these used 63 vCPU-minutes."]}}